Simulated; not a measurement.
{"formula": "FeMoO4Cl", "space_group": "P4/nmm", "property": "relaxed structure and formation energy", "method": {"name": "r²SCAN+U (U = 2.5 eV on Fe and 2.7 eV on Mo)", "program": "dft", "known_error": "On oxides and halides with a U in our tests, it missed measured formation enthalpies by 0.03 eV per atom and volumes by 1% on average. Its competing phases and elements may have used any of our builds. Put on one zero, their energies agreed within 0.13 meV per atom in nine of ten, but about one magnetic run in fifty ended in another state."}, "notes": ["The hull is built from a list of measured and predicted phases of these elements, in the same method. Most of those were relaxed by a learned potential and then loosely by DFT, which in a few left the potential's cell as it was.", "The energies of the metals with a U, and of O₂, F₂ and Cl₂, each have a shift that is fitted to measured formation enthalpies.", "The formation energy is relative to Fe's fitted energy, Mo's fitted energy, O₂'s fitted energy and Cl₂'s fitted energy.", "Its gap is called direct or indirect in the zone of the magnetic cell, which is twice as large as the crystal's primitive cell and folds its bands.", "In our tests on oxides, the gap in r²SCAN with a U missed measured ones by 0.5 eV on average, and was about as often too wide as too narrow.", "r²SCAN+U can choose the wrong magnetic order, or give one to a crystal that really has none."], "structure": {"origin_choice": 2, "cell": {"a": 6.712, "c": 5.276}, "sites": [["Fe", "2c", 0.25, 0.25, 0.2674], ["Mo", "2a", 0.75, 0.25, 0], ["O", "8i", 0.25, 0.5367, 0.1951], ["Cl", "2c", 0.25, 0.25, 0.6925]], "relaxed_in": "r²SCAN+U (U = 2.5 eV on Fe and 2.7 eV on Mo)", "before_relaxation": {"source": "a measured one from the Crystallography Open Database", "space_group": "P4/nmm", "origin_choice": 2, "cell": {"a": 6.685, "c": 5.089}, "sites": [["Fe", "2c", 0.25, 0.25, 0.2704], ["Mo", "2a", 0.75, 0.25, 0], ["O", "8i", 0.25, 0.5392, 0.2067], ["Cl", "2c", 0.25, 0.25, 0.7091]]}}, "values": {"formation_energy_eV_per_atom": -1.701, "energy_above_hull_meV_per_atom": 0, "band_gap_eV": 2.61, "gap_is_direct": false, "least_direct_gap_eV": 2.63, "density_g_per_cm3": 3.51, "volume_Å3_per_atom": 16.98, "magnetic_order": "antiferromagnetic", "kind_of_order_is_decided_in_this_method": true, "net_moment_μB_per_formula_unit": 0.0, "dimensions_of_bonding": 2, "is_polar": false, "nearest_neighbours_Å": {"Mo–O": 1.76, "Fe–O": 1.96, "Fe–Cl": 2.24}, "neighbours": {"Fe": "4 O at 1.96 Å and 2 Cl at 2.24 and 3.03 Å", "Mo": "4 O at 1.76 Å [MoO₄ tetrahedron]", "O": "1 Mo at 1.76 Å and 1 Fe at 1.96 Å (Mo–O–Fe 156°)", "Cl": "2 Fe at 2.24 and 3.03 Å (180° apart)"}, "shortest_distances_of_other_pairs_Å": {"Fe–Mo": 3.64}, "lowest_mixture_of_other_formulas": [{"formula": "Fe2Mo3O12", "space_group": "Pbcn", "share_of_atoms": 0.809, "formation_energy_eV_per_atom": -1.854, "structure_is_from": "the Materials Project"}, {"formula": "FeCl3", "space_group": "R-3", "share_of_atoms": 0.191, "formation_energy_eV_per_atom": -1.047, "structure_is_from": "the Materials Project"}], "energy_above_that_mixture_meV_per_atom": 0}, "measured": ["Measured at an unlisted temperature: a = 6.685 Å and c = 5.089 Å (Torardi et al., Journal of Solid State Chemistry 66, 105, 1987; COD 1530888). The relaxed volume is 4.5% larger. In the measured cell, the relaxed fractional coordinates put every atom within 0.09 Å of its measured place.", "The measured magnetic order is antiferromagnetic (Torardi et al., Journal of Solid State Chemistry, 1984).", "A real order can be non-collinear, or repeat over a longer distance than any of the few arrangements that are calculated.", "Measured: volume 16.24 Å³/atom (diffraction)."], "notes_on_the_results": {"notes": ["DFT reaches this structure both by itself and after a learned potential has taken the relaxation's first steps. No distortion of lower symmetry was looked for, except any that an order of spins or orbitals brings, so the crystal may be unstable against one.", "Through its 4 O and 2 Cl, Fe shares corners with 2 Fe (Fe–Cl–Fe 180°) and 4 Mo. Through its 4 O, Mo shares corners with 4 Fe.", "The strongest bonds, judged by their lengths, form layers, and the shortest contact between those is Fe–Cl at 3.03 Å.", "No other structure of this formula was found to lie lower.", "Occupations of the d shells' natural orbitals, out of 1 for each spin, with U = 2.5 eV on Fe and 2.7 eV on Mo: Fe, majority 0.99 × 4, 0.98 and minority 0.23, 0.22, 0.13 × 2, 0.09; Mo, 0.40 × 2, 0.39, 0.38 × 2 in both spins."]}, "run_times": {"relaxation_and_ground_state": ["r²SCAN+U single point, 12 runs (spin-polarised): from 9 s (14 atoms, 48 k-points, light settings) to 25 s (28 atoms, 24 k-points, light settings) on 4 vCPUs (AMD EPYC), summing to 3.0 min.", "r²SCAN+U single point, 2 runs (28 atoms, spin-polarised, light settings): 9 s (24 k-points) and 10 s (32 k-points) on 16 vCPUs (AMD EPYC).", "r²SCAN+U relaxation, 5 runs (spin-polarised): from 9 s (14 atoms, 160 k-points, 2 steps) to 35 s (28 atoms, 96 k-points, 6 steps) on 16 vCPUs (AMD EPYC), summing to 96 s.", "r²SCAN+U relaxation (14 atoms, 36 k-points, spin-polarised, 6 steps): 16 s on 4 vCPUs (AMD EPYC).", "r²SCAN+U single point (14 atoms, 48 k-points, light settings): 9 s on 4 vCPUs (AMD EPYC).", "r²SCAN+U single point with band energies, 3 runs (28 atoms, 96 k-points, spin-polarised): from 20 s (bands at 15 k-points) to 39 s (bands at 56 k-points) on 16 vCPUs (AMD EPYC), summing to 82 s.", "Together these used 66 vCPU-minutes."]}}